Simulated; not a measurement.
{"fragment": "OSiO", "formula": "SiO2", "face": "δ-Ni₂Si(100)", "about": "Part of a survey of atoms and small clusters of C, B, Si and P, some with N or O, which a precursor or co-reactant might leave in the thermal atomic layer deposition of Ni2Si on itself. The slab was cut from the crystal at rev-vdW-DF2's lattice (a = 5.016, b = 3.715, c = 7.040 Å), and is 6.9 Å thick, with its lowest 44% of atoms held and Ni outermost. In rev-vdW-DF2 it had the lowest surface energy, by only 1 to 3%, of 57 endings of 9 low-index faces that aren't polar, each in its smallest cell, at chemical potentials midway between those of the film's equilibria with its two neighbouring solids. In rev-vdW-DF2's tests of this slab with Cl, CO and an adatom, a finer k-mesh than the energies' moved an energy of adsorption by up to 0.007 eV (0.5%), a wider cell (where the site was the same) by 0.009 eV (0.7%), and more held layers by 0.07 eV (5.0%), where the percentages are of those energies' mean size. The film is taken to be this form of the crystal, though it may grow in another, or be amorphous.", "method": "Plane-wave PAW DFT. rev-vdW-DF2 made the structures and vibrations, from starts that learned potentials proposed, and r²SCAN+rVV10, optB88-vdW and RPBE are single points on those structures. optB88-vdW is close kin to rev-vdW-DF2, so their agreement shows little, and RPBE has no dispersion, so it binds large fragments too weakly. A star marks what is adsorbed. Each fragment is alone in its cell on a clean face, where a film that grows is crowded and rough. Energies are electronic, with no zero-point energy unless they say so. The slab is Ni48Si24, with its lowest 32 atoms held, in a cell of 1.05 nm² by 22.5 Å, with a dipole correction. Its k-mesh is 2×2 shifted for structures and 3×3 for energies, which are extrapolated from a Gaussian smearing of 0.2 eV. Each energy had a search for lower electronic states. rev-vdW-DF2's also tested for a magnet, and the other methods have spin only where it found one. Free molecules and solids were relaxed in rev-vdW-DF2 too, in cells and meshes of their own, and each method has one cutoff for them and the slab. Atoms count as bonded within 1.22 times the sum of their covalent radii plus 0.1 Å, and hollows of different stacking aren't told apart. Wavenumbers are with the slab held still, so by the reduced mass the stretch of a bond to one of its atoms is too low, by up to about half where that atom is much the lighter.", "search": "The learned potential PET-MAD relaxed 112 starts, which were made by docking it at random sites. It then tried 64 changes to the lowest. Another learned potential relaxed 144 more starts. DFT relaxed 5 of the proposed structures.", "known_errors": ["Against 9 binding energies of H, O and small molecules on Ru, Rh and Ir, derived from measurements, the mean absolute error was 0.33 eV (29% of the mean size) in rev-vdW-DF2, 0.49 (43%) in r²SCAN+rVV10, 0.33 (29%) in optB88-vdW and 0.29 (25%) in RPBE. In rev-vdW-DF2, all of them were too strong. RPBE's error is mostly that of NH₃ and two alkanes, which it binds too weakly or not at all. In rev-vdW-DF2, 7 differences between them of over 0.2 eV (0.61 on average) were 25% off, and 100% had the right sign. So rev-vdW-DF2 missed our pass mark (0.2 eV and 25%, with differences under 50% off and 85% right in sign). Trends between faces are barely tested. No measured case had a halogen, a precursor or a large ligand, or was on Mo or a compound.", "No measured case had B, Si, P, a bare cluster or a C–C scission, and the error in an energy of formation grows with each atom.", "A random 75 early fragments were searched again, about three times as hard and from another seed. In rev-vdW-DF2 that found a state over 0.1 eV lower (3% of a mean formation energy) in 6 of them, by at most 0.8 eV. The larger ones among them had had about 50 to 65 starts on PET-MAD, where later ones have 112."], "formation_energy_eV": {"reaction": "2 H2O(g) + SiH4(g) → OSiO* + 4 H2(g)", "rev-vdW-DF2": -1.8, "r²SCAN+rVV10": -1.89, "optB88-vdW": -1.88, "RPBE": -0.87, "range": "1.02 eV, 63% of their mean size (0.09 eV without RPBE)", "signs": "agree"}, "in_rev-vdW-DF2": {"bonded": "O to 1 Ni; Si to 3 Ni and 1 Si; O to 1 Si", "bonds_to_the_slab_Å": {"O1–Ni(s)": [1.96], "Si2–Ni(s)": [2.17, 2.66, 2.68], "Si2–Si(s)": [2.58], "O3–Si(s)": [1.75]}, "own_bonds_Å": {"O1–Si2": 1.59, "Si2–O3": 1.67}, "bader_charge_e": -0.88, "bader_charges_e": {"O1": -1.38, "Si2": 2.08, "O3": -1.58}, "work_function_eV": {"clean": 4.95, "with_it": 5.44}, "d_band_centre_of_the_bonded_atoms_when_clean_eV": -1.52, "largest_move_of_a_slab_atom_Å": 0.24, "poses_and_their_eV_above_it_on_the_structures_mesh": [["O to 1 Ni and 1 Si; Si to 2 Ni and 1 Si; O to 1 Si", -0.02], ["O to 1 Si; Si to 2 Ni and 1 Si; O to 1 Ni and 1 Si", -0.02], ["O to 1 Ni; Si to 3 Ni and 1 Si; O to 1 Si", 0.0], ["O to 1 Si (×2); Si to 3 Ni and 3 Si", 0.05]], "structure_Å": "O1 0.00 0.00 1.84; Si2 0.89 -1.20 1.29; O3 0.37 -2.79 1.22; Ni(s) -0.23 0.96 0.15; Ni(s) 0.49 -0.95 -1.34; Si(s) 0.87 -3.13 -0.42; Ni(s) 2.57 -1.37 -0.07"}, "run_times": ["a search for a fragment's poses with the learned potential PET-MAD (75 atoms): 450 s on 16 vCPUs (AMD EPYC).", "relaxations with a learned potential, and not DFT (75 atoms): 17 s on one shared H100.", "rev-vdW-DF2 relaxation of a slab, 6 runs (72 to 75 atoms): 23 to 176 s each on 16 vCPUs (AMD EPYC, Intel Xeon).", "rev-vdW-DF2 single point on a slab, with a search for lower electronic states, 4 runs (72 to 75 atoms): 21 to 309 s each on 16 vCPUs (AMD EPYC, Intel Xeon).", "r²SCAN+rVV10 single point on a slab, with a search for lower electronic states, 2 runs (72 to 75 atoms): 89 to 323 s each on 16 vCPUs (AMD EPYC, Intel Xeon).", "optB88-vdW single point on a slab, with a search for lower electronic states, 2 runs (72 to 75 atoms): 32 to 53 s each on 16 vCPUs (AMD EPYC, Intel Xeon).", "RPBE single point on a slab, with a search for lower electronic states, 2 runs (72 to 75 atoms): 26 to 32 s each on 16 vCPUs (AMD EPYC).", "rev-vdW-DF2 force constants of an adsorbate by finite differences in the DFT code (75 atoms): 211 s on 16 vCPUs (AMD EPYC)."]}